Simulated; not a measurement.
{"formula": "MgTaCo4", "space_group": "F-43m", "property": "optical response and colour of a metal", "method": {"name": "r²SCAN", "program": "dft", "known_error": "In our tests on 21 metals, its reflectance near 633 nm missed the measured one by 4 percentage points in the median, but by 19 to 28 in copper, TiN and AuAl₂, and in an earlier test by 38 in VN."}, "notes": ["The spectrum is that of independent particles, without local fields or spin–orbit coupling. The free electrons' damping isn't calculated, but taken as 0.1 eV. The transitions between bands are smeared by 0.1 eV, and their lifetimes, which would smooth peaks and dips, are left out.", "A reflectance is a flat surface's at normal incidence, and the colour is that of its mirror reflection in daylight. They and ε are means over polarisations. The film is free-standing and has that mean ε, and the sunlight is AM1.5G. The sphere is far smaller than the wavelength, and a value for a range is a mean over photon energy. The dip is the lowest clear local minimum from 390 to 750 nm, and its place is only rough.", "These are the figures of the magnetic order that is given, and can change much with that order. The plasma energy and colour can be far off if the moments are false.", "The lowest plasmon is taken as the first energy at which ε₁ rises through zero with an ε₂ under 2, or under 5 if that zero is sharp. The strongest peak of energy loss can lie far higher. Over 8 eV ε₁ often grazes zero, so the plasmon can be many eV wide, and another zero could have counted. Its energy hasn't been tested against measurement.", "The remaining notes are on the crystal's structure and ground state.", "r²SCAN puts the magnetic metals Cr, Fe and Co too low in energy beside many of their compounds, so one that has been made can seem unstable, most of all where that element is among its competing phases.", "r²SCAN can give a metal moments that are too large, or that the real one lacks, and can choose the wrong order."], "structure": {"cell": {"a": 6.735}, "sites": [["Mg", "4a", 0, 0, 0], ["Ta", "4c", 0.25, 0.25, 0.25], ["Co", "16e", 0.6244, 0.6244, 0.6244]], "relaxed_in": "r²SCAN", "starting_structure": "a calculated one from the Alexandria database"}, "values": {"unscreened_plasma_energy_of_free_electrons_eV": 3.28, "lowest_plasmon_eV": 16.07, "interband_onset_eV": null, "reflectance_percent": {"450 nm": 55, "550 nm": 55, "633 nm": 59, "650 nm": 60}, "permittivity_at_633_nm": {"ε1": -4.0, "ε2": 23}, "dip_in_reflectance": {"wavelength_nm": 490, "reflectance_percent": 52}, "interband_ε2": {"0.5 eV": 97, "0.75 eV": 56, "1 eV": 53, "1.25 eV": 54, "1.5 eV": 28, "2 eV": 21, "3 eV": 23, "5 eV": 9.1}, "plasmonic_quality_−ε1/ε2_at_633_nm": 0.18, "colour_CIELAB": {"L*": 79, "a*": 2, "b*": 0, "C*": 2}, "sunlight_absorbed_by_an_opaque_piece_percent": 37, "daylight_through_a_10_nm_film_percent": 21, "absorption_of_a_small_sphere_in_water_um2_per_um3": {"400 to 700 nm": 12, "700 to 1350 nm": 4.0}, "mean_interband_ε2_from_800_to_2500_nm": 54}, "ground_state": {"method": "r²SCAN", "program": "dft", "energy_above_hull_meV_per_atom": 46, "magnetic_order": "ferromagnetic"}, "notes_on_the_results": {"notes": ["The mean ε₁ first rises through zero at 0.84 eV, but with an ε₂ of 53 that is too damped to count as a plasmon. The lowest zero that is sharp, or has little loss, is the plasmon at 16.07 eV.", "Up to 8 eV, the mean ε₂ of the transitions between bands has a local peak of 4.6 at 7.1 eV. It is already over 1 at 0.3 eV, the lowest energy that is looked at, so no onset is given. A clear window, in which it stays under 1 just above the plasmon, is looked for only where the plasmon lies under 5 eV.", "The absorption of a small sphere of it in water has no strong, clear peak between 0.5 and 5 eV, but rises to 58 μm² per μm³ by 5 eV. The sphere's plasmon needs ε₁ near −3.5 and a small ε₂."]}, "run_times": {"this_property": ["r²SCAN single point with independent-particle optics (6 atoms, 12×12×12 k-mesh, 100 bands, k·p interpolation between the k-points, spin-polarised): 1.9 min on 4 vCPUs (AMD EPYC)."]}}